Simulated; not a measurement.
{"formula": "WO3", "space_group": "Pbcn", "property": "relaxed structure and ground state", "method": {"name": "PBEsol", "program": "dft", "in_general": "The crystal is relaxed with density functional theory in a plane-wave PAW code, using PBEsol, a GGA functional, with spin. DFT starts from a learned potential's guess (PET-MAD or PET-OMat) where that lies near the starting structure, and from the starting structure too where the guess goes far. A few collinear magnetic orders are tried wherever a moment survives, and the relaxation keeps the starting symmetry unless such an order lowers it. All this is at 0 K, for perfectly ordered crystals, without zero-point energy, spin–orbit coupling, a Hubbard U or long-range dispersion forces."}, "structure": {"cell": {"a": 7.428, "b": 7.774, "c": 7.598}, "sites": [["W", "8d", 0.2469, 0.221, 0.026], ["O", "8d", 0.0003, 0.2396, 0.9723], ["O", "8d", 0.2215, 0.2459, 0.2593], ["O", "8d", 0.2392, 0.4943, 0.0112]], "relaxed_in": "PBEsol", "starting_structure": "a measured one from the Crystallography Open Database", "before_relaxation": {"space_group": "P2_1/c", "cell": {"a": 7.306, "b": 7.54, "c": 10.527, "beta": 133.06}, "sites": [["W", "4e", 0.0269, 0.0353, 0.2807], ["W", "4e", 0.4606, 0.5269, 0.7141], ["O", "4e", 0.0219, 0.2432, 0.7318], ["O", "4e", 0.2088, 0.016, 0.9944], ["O", "4e", 0.2219, 0.0383, 0.5046], ["O", "4e", 0.2813, 0.5364, 0.2839], ["O", "4e", 0.2919, 0.535, 0.7894], ["O", "4e", 0.4992, 0.7395, 0.2152]]}}, "values": {"volume_Å3_per_atom": 13.71, "density_g_per_cm3": 7.02, "formation_energy_eV_per_atom": -2.204, "band_gap_eV": 1.36, "least_direct_gap_eV": 1.36, "magnetic_order": "none"}, "measured": ["The calculation began from the structure of COD 2106382 (Loopstra and Rietveld, Acta Crystallographica B 25, 1420, 1969)."], "notes_on_the_results": {"notes": ["Relaxed WO₃: space group Pbcn, 32 atoms in the primitive cell, 13.71 Å³ per atom, 7.02 g/cm³", "The crystal began in space group P2_1/c with 32 atoms in the primitive cell, and ended within 0.03 Å of this higher symmetry.", "Neighbours: W has 6 O at 1.77 to 2.13 Å [WO₆ octahedron, uneven bonds, angles 80 to 100°]. O1 has 2 W at 1.88 and 1.91 Å (166° apart). O2 has 2 W at 1.79 and 2.06 Å (167° apart). O3 has 2 W at 1.77 and 2.13 Å (172° apart). The shortest W–W distance is 3.76 Å.", "DFT ends in this structure both from the starting structure and from a learned potential's guess.", "Formation energy: −2.204 eV per atom, from bcc W (space group Im-3m) and O₂ molecules.", "Magnetism: no moments survive from a start with parallel spins.", "Band gap (PBEsol): 1.36 eV, direct, at Γ."]}, "run_times": {"this_calculation": ["The learned potential PET-MAD, first guess at the structure, which DFT may not use (32 atoms): 19 s on 4 vCPUs (Intel Xeon).", "PBEsol single point, 2 runs (32 atoms, spin-polarised): 19 s (3×3×3 k-mesh) and 19 s (24 k-points) on 4 vCPUs (AMD EPYC).", "PBEsol relaxation, 3 runs (32 atoms): from 13 s (3×3×3 k-mesh, 6 steps) to 30 s (96 k-points, 3 steps) on 16 vCPUs, summing to 65 s.", "PBEsol single point with band energies (32 atoms, 3×3×3 k-mesh, bands at 46 k-points): 35 s on 16 vCPUs (Intel Xeon).", "PBEsol single point with band energies (32 atoms, 3×3×3 k-mesh, bands at 5 k-points): 16 s on 4 vCPUs (Intel Xeon).", "Together these used 32 vCPU-minutes."]}}